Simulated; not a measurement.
{"material": "amorphous Zr₇₅Sr₁₉La₆ oxide", "family": "amorphous high-κ oxides", "design": {"base": "Zr", "second": "La", "second_percent": 6, "third": "Sr", "third_percent": 19, "fourth": null, "fourth_percent": 0, "nitrogen": 0}, "nominal_atomic_percent": {"La": 2.16, "O": 64.03, "Sr": 6.83, "Zr": 26.98}, "method": "The learned potential PET-MAD-S 1.6 cooled 6 melts of about 100 atoms (starting temperature 3700 to 4300 K) at 81 to 94 K/ps, with its pressure corrected to DFT's, to 45% of their starting temperature, and then to 300 K in a few ps. r²SCAN+rVV10 then relaxed each glass's atoms and volume at 0 K. Springs kept the hot anions from pairing. So fast a quench leaves more disorder than a real glass has, and the composition may really crystallise or unmix. VASP then calculated the cells in r²SCAN+rVV10 at one k-point, without spin. A cell counts as relaxed if no force is over 0.15 eV/Å. A learned potential proposes how the ions follow a strain or a field, and directions in which it slides are pinned. That can leave one cell's modulus a fifth too high. The moduli are Voigt's averages, an upper bound. Neighbours are counted within 1.32 times the cation's usual distance to its three nearest anions, and their means are over the cations. The mean bond length averages each kind of bond's median. The formation energy is from the elements' crystals and molecules, whose runs had their own cutoff and k-meshes, with no correction. The electrons' responses are plain r²SCAN's. The spectrum is of independent electrons on a finer mesh, with the empty bands raised by HSE06's shift. Tauc's line is fitted where α is 30,000 to 200,000 per cm, and no gap is given where it ends well below the cells' lowest transitions. The index is at 633 nm, from ε∞ in a finite field, with that spectrum's dispersion.", "check_against_measurements": {"summary": "Against measurements on dense films and bulk glasses of oxides and oxynitrides, this method's mean error, and its root-mean-square error in a change, were: density 1% low and 5% (45 cases); Young's modulus 18% low and 21% (29 cases); index 1% high and 3% (34 cases); dielectric constant κ 3% low and 37% (76 cases); Tauc gap 13% low and 23% (31 cases, and 1 with no value). Over amorphous materials of all sorts, they were 1% high and 2% for 50 bond lengths, and 1% high and 13% for 53 coordination numbers. No formation energy or thermal conductivity was compared.", "properties": {"density": {"bar": "met", "least_change_taken_as_resolved": "12%"}, "Young's modulus": {"bar": "missed, with an error in a change of 21% (23% among films), against a bar of 11% and 64% for predicting no change", "least_change_taken_as_resolved": "26%"}, "refractive index": {"bar": "missed, with an error in a change of 4.1% among films, against a bar of 3.5% and 19% for predicting no change", "least_change_taken_as_resolved": "7%"}, "dielectric constant κ": {"bar": "missed, with an error in a change of 37% (45% among films), against a bar of 15% and 90% for predicting no change", "least_change_taken_as_resolved": "57%"}, "Tauc gap": {"bar": "missed, with an error in a change of 23%, against a bar of 9% and 39% for predicting no change", "least_change_taken_as_resolved": "26%"}, "mean bond length": {"bar": "missed, with an error in a change of 2.7% among films, against a bar of 2% and 22% for predicting no change", "least_change_taken_as_resolved": "4%"}, "mean coordination number": {"bar": "missed, with an error in a change of 13% (15% among films), against a bar of 10% and 69% for predicting no change", "least_change_taken_as_resolved": "17%"}}}, "known_limit": "In the comparison with measurements, five of nine films with much La or Zr had a calculated κ of 1.6 to 1.8 times the measured one, though two of LaLuO₃ had a third too little. So a rise in κ that comes from adding either may not be real.", "density_g_per_cm3": {"mean": 5.213, "standard_error": 0.036, "cells": 6}, "youngs_modulus_gpa": {"mean": 107.396, "standard_error": 5.11, "cells": 6}, "refractive_index": {"mean": 2.077, "standard_error": 0.006, "cells": 4}, "static_dielectric_constant": {"mean": 19.937, "standard_error": 0.673, "cells": 4}, "tauc_gap_ev": {"mean": 5.3, "standard_error": 0.045, "cells": 4}, "mean_coordination": {"mean": 6.377, "standard_error": 0.042, "cells": 6}, "mean_bond_length_angstrom": {"mean": 2.24, "standard_error": 0.004, "cells": 6}, "formation_energy_ev_per_atom": {"mean": -3.624, "standard_error": 0.009, "cells": 6}, "reuss_lower_bound_on_youngs_modulus_gpa": 91.22, "neighbours": {"La": {"O": {"number": 7.0, "median_distance_angstrom": 2.496}}, "O": {"La": {"number": 0.219, "median_distance_angstrom": 2.496}, "Sr": {"number": 0.762, "median_distance_angstrom": 2.589}, "Zr": {"number": 2.598, "median_distance_angstrom": 2.116}}, "Sr": {"O": {"number": 7.122, "median_distance_angstrom": 2.589}}, "Zr": {"O": {"number": 6.142, "median_distance_angstrom": 2.116}}}, "spectrum": {"note": "Near and below the gap it includes the defect states that so fast a quench leaves.", "photon_energy_ev": [4.3, 4.8, 5.3, 5.8, 6.3, 6.8, 7.3, 7.8, 8.3], "epsilon_2": [0.0, 0.0, 0.04, 0.497, 1.952, 3.746, 5.089, 5.508, 5.425]}, "notes_on_the_results": {"remarks": ["HSE06's highest filled and lowest empty levels at Γ, which may be a defect's, lie 4.95, 5.16, 5.08, 5.34 eV apart in the cells. It puts the six levels on each side of the gap 1.12 eV further apart, on average, than r²SCAN does.", "Tauc's line is fitted to the cells' mean r²SCAN spectrum of independent electrons, raised by that much, where α is 30,000 to 200,000 cm⁻¹. α first reaches 10,000 cm⁻¹ at 5.45 eV and 100,000 cm⁻¹ at 6.00 eV.", "The cells' own indices are 2.089, 2.076, 2.082, 2.061, and those cells' mean density is 5.255 g/cm³."]}, "run_times": ["melt and quench on the learned potential PET-MAD-S 1.6 (with VASP's single points, to correct its pressure), 6 runs (98 to 100 atoms): 10,811 to 11,096 s each on 4 vCPUs (AMD EPYC).", "r²SCAN+rVV10 relaxation in VASP, 6 runs (98 to 100 atoms): 529 to 1,384 s each on 16 vCPUs (AMD EPYC, Intel Xeon).", "r²SCAN response to a field in VASP, 4 runs (100 atoms): 1,997 to 4,477 s each on 16 vCPUs (AMD EPYC, Intel Xeon).", "r²SCAN+rVV10 force constants in VASP, 4 runs (100 atoms): 585 to 996 s each on 16 vCPUs (AMD EPYC).", "r²SCAN+rVV10 elastic constants in VASP, 6 runs (98 to 100 atoms): 1,057 to 2,048 s each on 16 vCPUs (AMD EPYC, Intel Xeon).", "HSE06 levels in VASP, 4 runs (100 atoms): 374 to 1,035 s each on 16 vCPUs (AMD EPYC, Intel Xeon).", "r²SCAN optical spectrum in VASP, 4 runs (100 atoms): 812 to 1,694 s each on 16 vCPUs (AMD EPYC, Intel Xeon).", "r²SCAN response to a field in VASP (again, by damped steps, as the Born charges had missed their sum rule) (100 atoms): 5,058 s on 16 vCPUs (AMD EPYC)."]}